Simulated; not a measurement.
{"subject": "Diffusion of one In adatom at a B step (with a triangular microfacet) of Pt(111)", "series": ["Adatoms at a B step (with a triangular microfacet) of Pt(111), in which the adatom changes", "In adatoms at a B step (with a triangular microfacet) of metals' close-packed faces, in which the substrate's metal changes"], "substrate": "The cell has Pt₉₆ and one adatom, in 11.08 × 13.00 Å at 90°, and is 25.1 Å high. It was cut from the fcc crystal (a = 3.918 Å in PBEsol), with close-packed rows along x, and its lowest 48 atoms are held. The slab is the vicinal (3 3 2) face, whose straight steps have no kinks and lie only five or six rows apart. The clean slab was relaxed in each semilocal method, also from one random shake, which found nothing lower by over 0.02 eV. No other reconstruction was tried, whatever the real face does.", "method": {"PBEsol": "Plane-wave PAW in the DFT code, with a cutoff of 420 eV (the middle of a smooth one), 3 × 3 k-points centred on Γ, Gaussian smearing of 0.15 eV extrapolated to zero, and a dipole correction. Sites and saddles were run without spin, unless a test of each found a lower magnetic state. Each site and saddle is converged to 0.03 eV/Å on DFT's own forces, and each saddle's DFT curvature along its path is negative or nearly zero, unless a doubt says otherwise. Forces had an SCF tolerance of 1e-6 eV an atom, which is looser than the default. Each energy had the default, and the program's search for lower electronic states. In a magnetic slab that search keeps the order of the slab's moments.", "r²SCAN+rVV10": "Converged in the same way at its own lattice constant (+0.2%), with a cutoff of 570 eV. Its points began at PBEsol's, and it had no search of its own for other sites or paths.", "RPBE": "Converged in the same way at its own lattice constant (+1.9%), with a cutoff of 420 eV. Its points began at PBEsol's, and it had no search of its own for other sites or paths.", "search": "The learned potential PET-MAD-S v1.6.0 and then PET-OMAD-S v1.0.0, corrected to this case's 39 PBEsol points, proposed the structures. From 18 unlike places it found 9 sites and traced 8 paths between sites, and 3 exchanges with one surface atom, of which DFT followed the lowest if it came within about 0.6 eV of the hops. Every energy here is DFT's, but which sites a saddle joins, and the stability of each point in other directions, rest on that corrected potential.", "left_out": "The energies have no zero-point or thermal part, and no spin–orbit coupling. The cell is neutral, and the surface has no defects but those named."}, "known_errors": ["Against 5 measured barriers along steps, r²SCAN+rVV10's median error is 35% (0.27 eV), and against 10 measured Ehrlich–Schwoebel barriers it is 0.15 eV (120% of their mean size), with 0.68 eV the worst. PBEsol's are 39% and 136%, and RPBE's 30% and 98%. Always guessing the median measured value would err by 18% and 0.05 eV (44%), so both miss our marks. It was noticed afterwards that one measured descent probably counts from a trap at the step's brink. Counted so, r²SCAN+rVV10's median error falls to 0.10 eV (85%), which still misses. Real steps have kinks, at which descent can be easier. On flat faces, mostly of metals, r²SCAN+rVV10's barriers have a median error of 26% against 87 measurements, which misses our mark of 20%.", "Against 26 measured adsorption energies of metal atoms, nearly all on metals, r²SCAN+rVV10's median error is 26% (0.53 eV; always guessing the measured median gives 15%), and it binds too strongly in 21. That misses our mark of 10%.", "A harder search from other starts, begun on another potential, was made for 7 random cases of this sort (1 slower one had not ended, and may do worse). It changed none of 27 barriers by over 0.03 eV, and 1 more had a value in only one of the searches. Rearranged structures are only met by chance, and it met one over 0.1 eV below the usual search's lowest in none of those cases.", "In 4 random cases at steps, one more layer with a finer k-mesh and more vacuum changed barriers by a mean of 0.02 eV (4% of their mean size) and at most 0.05 eV, and adsorption energies by a mean of 0.01 eV (1% or less of their mean size) and at most 0.01 eV. It changed one case's Ehrlich–Schwoebel barriers by more, from +0.09 to -0.06 eV by a hop, and from -0.07 to -0.16 by exchange. Wider terraces weren't tried. "], "meanings": "An adsorption energy is from the clean slab and the free atom, and is negative where the atom binds. The terrace's hop runs along the step, between the first and second rows behind the edge's own. A barrier for descending counts from the lowest site at the brink, or from the terrace's if the brink has none. An Ehrlich–Schwoebel barrier is the descent's saddle less that of the terrace's hop. In an exchange the adatom takes the place of an atom of the edge, and pushes it out to the step's foot. Exchange on the terrace and along the foot isn't covered, though on some (100) faces it is the terrace's easier move.", "doubts": ["Some of these results are doubtful; see the notes after them."], "energies_eV": {"barrier for hopping on the terrace": {"PBEsol": 0.119, "r²SCAN+rVV10": 0.12, "RPBE": 0.087}, "barrier for hopping along the step's foot": {"PBEsol": 0.296, "r²SCAN+rVV10": 0.277, "RPBE": 0.188}, "barrier for descending by a hop": {"PBEsol": 0.22, "r²SCAN+rVV10": 0.259, "RPBE": 0.178}, "Ehrlich–Schwoebel barrier, by a hop": {"PBEsol": 0.159, "r²SCAN+rVV10": 0.217, "RPBE": 0.156}, "barrier for descending by exchange": {"PBEsol": 0.829, "r²SCAN+rVV10": 0.764, "RPBE": 0.822}, "Ehrlich–Schwoebel barrier, by exchange": {"PBEsol": 0.768, "r²SCAN+rVV10": 0.722, "RPBE": 0.799}, "energy at the step's foot, from the terrace": {"PBEsol": -0.629, "r²SCAN+rVV10": -0.624, "RPBE": -0.369}, "adsorption energy at the step's foot": {"PBEsol": -4.647, "r²SCAN+rVV10": -4.744, "RPBE": -3.596}}, "agreement_between_methods": ["The barrier for hopping along the step's foot spans 0.108 eV among these 3 methods, or 43% of their mean size.", "The adsorption energy at the step's foot spans 1.148 eV among these 3 methods, or 27% of their mean size.", "Of descent by a hop and descent by exchange, descent by a hop is lower in PBEsol, r²SCAN+rVV10 and RPBE.", "They agree on the sign of each energy that more than one of them gives."], "rates_per_second": {"about": "At 25, 100, 250 and 400 °C, for crossing one copy of that saddle from the site that its barrier counts from, by transition-state theory with no tunnelling or recrossing. Every method takes PBEsol's prefactors, which treat the adatom alone, on a held slab, as a quantum harmonic oscillator. The prefactors haven't been checked against measurements, and an error of 0.1 eV in a barrier changes a rate 49-fold at 25 °C and 5.6-fold at 400 °C.", "hopping on the terrace": {"prefactor": "1.4e12, 1.4e12, 1.4e12, 1.4e12 (from vibrations of 1.7, 1.8 and 3.9 THz at the site, and 2.2 and 3.9 THz across the saddle)", "note": "The barrier is under 3 kT from 100 °C in RPBE, and from 250 °C in PBEsol and r²SCAN+rVV10. The motion is then no longer by separate hops, and the rate is only a scale.", "PBEsol": "1.4e10, 3.6e10, 1.0e11, 1.9e11", "r²SCAN+rVV10": "1.4e10, 3.5e10, 1.0e11, 1.8e11", "RPBE": "4.9e10, 9.6e10, 2.1e11, 3.2e11", "fastest_over_slowest": "3.6, 2.8, 2.1, 1.8"}, "hopping along the step's foot": {"prefactor": "1.6e12, 1.6e12, 1.6e12, 1.6e12 (from vibrations of 1.9, 3.3 and 3.9 THz at the site, and 3.4 and 4.4 THz across the saddle)", "PBEsol": "1.6e7, 1.6e8, 2.2e9, 9.6e9", "r²SCAN+rVV10": "3.3e7, 2.9e8, 3.4e9, 1.3e10", "RPBE": "1.0e9, 4.6e9, 2.4e10, 6.2e10", "fastest_over_slowest": "67, 29, 11, 6.4"}, "descending by a hop": {"prefactor": "1.1e12, 1.1e12, 1.1e12, 1.1e12 (from vibrations of 1.6, 1.9 and 3.9 THz at the site, and 2.6 and 4.0 THz across the saddle)", "PBEsol": "2.1e8, 1.2e9, 8.4e9, 2.5e10", "r²SCAN+rVV10": "4.6e7, 3.5e8, 3.5e9, 1.3e10", "RPBE": "1.1e9, 4.3e9, 2.1e10, 5.1e10", "fastest_over_slowest": "23, 12, 6, 4"}, "descending by exchange": {"prefactor": "1.4e12, 1.4e12, 1.4e12, 1.4e12 (assumed to be that for hopping on the terrace, so these rates may be tenfold off or more)", "PBEsol": "1.4e-2, 9.2e0, 1.5e4, 8.9e5", "r²SCAN+rVV10": "1.8e-1, 6.9e1, 6.3e4, 2.7e6", "RPBE": "1.8e-2, 1.1e1, 1.7e4, 1.0e6", "fastest_over_slowest": "13, 7.5, 4.2, 3.1"}}, "sites_and_saddles_in_PBEsol": {"terrace site": {"nearest_neighbours_A": "3 Pt at 2.72", "distance_beyond_the_edge's_row_A": -3.01, "height_over_the_edge's_row_A": 2.4, "most_displaced_atom_of_the_slab": "Pt, by 0.08 Å", "adatom's_Bader_charge_e": 0.63, "adatom's_Hirshfeld_moment_muB": 0.0, "change_in_the_work_function_eV": -0.44, "atoms_around_the_adatom_A": "In 0.00 0.00 0.00; Pt 1.42 1.10 -2.04; Pt -1.42 1.10 -2.04; Pt 0.00 -1.21 -2.44; Pt 0.00 3.40 -1.84; Pt 2.79 -1.19 -2.48; Pt -2.79 -1.19 -2.48"}, "saddle on the terrace": {"energy_over_the_terrace_site_eV": 0.119, "nearest_neighbours_A": "2 Pt at 2.67", "distance_beyond_the_edge's_row_A": -3.45, "height_over_the_edge's_row_A": 2.45, "most_displaced_atom_of_the_slab": "Pt, by 0.07 Å", "adatom's_Bader_charge_e": 0.62, "adatom's_Hirshfeld_moment_muB": 0.0, "change_in_the_work_function_eV": -0.45, "adatom's_rough_share_of_the_motion_along_the_path": 0.96, "atoms_around_the_adatom_A": "In 0.00 0.00 0.00; Pt 0.70 1.57 -2.04; Pt -0.74 -0.77 -2.44; Pt 2.07 -0.75 -2.41; Pt -2.10 1.53 -2.01; Pt 0.68 -3.04 -2.85"}, "site at the brink": {"energy_over_the_terrace_site_eV": 0.059, "nearest_neighbours_A": "2 Pt at 2.71, 1 Pt at 2.75", "distance_beyond_the_edge's_row_A": -1.46, "height_over_the_edge's_row_A": 2.32, "most_displaced_atom_of_the_slab": "Pt, by 0.07 Å", "adatom's_Bader_charge_e": 0.62, "adatom's_Hirshfeld_moment_muB": 0.0, "change_in_the_work_function_eV": -0.45, "atoms_around_the_adatom_A": "In 0.00 0.00 0.00; Pt -1.43 -0.45 -2.25; Pt 1.43 -0.45 -2.25; Pt 0.00 1.88 -2.00; Pt 0.00 -2.73 -2.69; Pt 2.79 1.85 -2.02; Pt -2.79 1.85 -2.02"}, "saddle of the descent by a hop": {"energy_over_the_terrace_site_eV": 0.278, "nearest_neighbours_A": "2 Pt at 2.62", "distance_beyond_the_edge's_row_A": 1.26, "height_over_the_edge's_row_A": 1.83, "most_displaced_atom_of_the_slab": "Pt, by 0.13 Å", "adatom's_Bader_charge_e": 0.61, "adatom's_Hirshfeld_moment_muB": 0.0, "change_in_the_work_function_eV": -0.5, "adatom's_rough_share_of_the_motion_along_the_path": 0.98, "atoms_around_the_adatom_A": "In 0.00 0.00 0.00; Pt 1.49 -0.89 -1.97; Pt -1.49 -0.89 -1.97; Pt 0.00 0.60 -3.74; Pt 0.00 -3.15 -2.31; Pt 2.78 0.63 -3.77; Pt -2.78 0.63 -3.77; Pt 1.38 2.93 -3.44; Pt -1.38 2.93 -3.44; Pt 4.19 -0.91 -2.01; Pt -4.19 -0.91 -2.01"}, "saddle of the descent by exchange": {"energy_over_the_terrace_site_eV": 0.887, "nearest_neighbours_A": "1 Pt at 2.56, 2 Pt at 2.66", "distance_beyond_the_edge's_row_A": -0.68, "height_over_the_edge's_row_A": 1.63, "most_displaced_atom_of_the_slab": "Pt, by 1.28 Å, with its neighbours 1 In at 2.56, 2 Pt at 2.57, 1 Pt at 2.96, 1 Pt at 2.97, 1 Pt at 2.98 Å", "adatom's_Bader_charge_e": 0.68, "adatom's_Hirshfeld_moment_muB": 0.0, "change_in_the_work_function_eV": -0.32, "adatom's_rough_share_of_the_motion_along_the_path": 0.35, "atoms_around_the_adatom_A": "In 0.00 0.00 0.00; Pt -0.01 2.21 -1.28; Pt 1.44 -1.34 -1.79; Pt -1.44 -1.33 -1.79; Pt 2.70 1.01 -1.43; Pt -2.71 1.01 -1.43; Pt 0.00 0.09 -3.72"}, "site at the step's foot": {"energy_over_the_terrace_site_eV": -0.629, "nearest_neighbours_A": "1 Pt at 2.71, 1 Pt at 2.77, 1 Pt at 2.78, 1 Pt at 2.80, 1 Pt at 2.81", "distance_beyond_the_edge's_row_A": 2.51, "height_over_the_edge's_row_A": 0.19, "most_displaced_atom_of_the_slab": "Pt, by 0.19 Å", "adatom's_Bader_charge_e": 0.71, "adatom's_Hirshfeld_moment_muB": 0.0, "change_in_the_work_function_eV": -0.2, "atoms_around_the_adatom_A": "In 0.00 0.00 0.00; Pt -0.01 -0.96 -2.54; Pt 1.38 1.42 -1.95; Pt -1.40 1.41 -1.94; Pt 1.39 -2.36 -0.57; Pt -1.41 -2.36 -0.58; Pt 2.78 -0.88 -2.38; Pt -2.81 -0.88 -2.38; Pt -0.01 3.72 -1.65"}, "saddle along the step's foot": {"energy_over_the_terrace_site_eV": -0.333, "nearest_neighbours_A": "1 Pt at 2.59, 1 Pt at 2.60, 1 Pt at 3.02, 1 Pt at 3.03", "distance_beyond_the_edge's_row_A": 2.55, "height_over_the_edge's_row_A": 0.32, "most_displaced_atom_of_the_slab": "Pt, by 0.10 Å", "adatom's_Bader_charge_e": 0.71, "adatom's_Hirshfeld_moment_muB": 0.0, "change_in_the_work_function_eV": -0.26, "adatom's_rough_share_of_the_motion_along_the_path": 0.96, "atoms_around_the_adatom_A": "In 0.00 0.00 0.00; Pt 0.00 1.44 -2.16; Pt 0.00 -2.51 -0.67; Pt -1.39 -0.94 -2.51; Pt 1.40 -0.94 -2.51; Pt -2.78 1.40 -2.17; Pt -2.79 -2.46 -0.73; Pt 2.78 1.40 -2.17; Pt 2.79 -2.46 -0.73"}}, "clean_surface": {"work_function_eV": {"PBEsol": 5.6, "r²SCAN+rVV10": 5.59, "RPBE": 5.34}, "largest_Hirshfeld_moment_of_an_atom_muB": {"PBEsol": 0.0, "r²SCAN+rVV10": 0.35, "RPBE": 0.0}}, "free_atom": {"moment_muB": {"PBEsol": 1.0, "r²SCAN+rVV10": 1.0, "RPBE": 1.0}}, "notes_on_the_results": {"doubts": ["For the saddle on the terrace, site at the brink, saddle of the descent by a hop, saddle of the descent by exchange and clean slab, the program warned in RPBE that it couldn't rule out a lower magnetic state.", "The clean slab is magnetic in r²SCAN+rVV10 (up to 0.35 μB on an atom), but not in PBEsol and RPBE. That magnetism may be an error of the functional, which its values then carry."]}, "run_times": ["r²SCAN+rVV10 relaxation of a bulk metal in the DFT code (1 atoms): 10 s on 8 vCPUs (AMD EPYC).", "r²SCAN+rVV10 relaxation of a clean slab (96 atoms): 3,255 s on 16 vCPUs (AMD EPYC).", "PBEsol relaxation of a bulk metal in the DFT code (1 atoms): 7 s on 8 vCPUs (AMD EPYC).", "PBEsol relaxation of a clean slab, 2 runs (96 atoms): 137 to 415 s each on 16 vCPUs (AMD EPYC).", "search for sites and paths on the learned potential PET-MAD-S v1.6.0 (97 atoms): 376 s on 8 vCPUs (AMD EPYC).", "PBEsol single points that steer the search in the DFT code, 5 runs (97 atoms): 10 to 21 s each on one H100.", "search for sites and paths on the learned potential PET-OMAD-S v1.0.0, corrected to the DFT points so far, 5 runs (97 atoms): 156 to 300 s each on 8 vCPUs (AMD EPYC, Intel Xeon).", "PBEsol points that settle a minimum, and its search for lower states, in the DFT code, 5 runs (97 atoms): 31 to 45 s each on one H100.", "PBEsol points that settle a saddle, and its search for lower states, in the DFT code, 6 runs (97 atoms): 34 to 53 s each on one H100.", "PBEsol single point of a clean slab, with the search for lower states, in the DFT code (96 atoms): 382 s on 16 vCPUs (AMD EPYC).", "PBEsol states of a free atom in the DFT code (1 atoms): 49 s on 8 vCPUs (AMD EPYC).", "PBEsol single points for the adatom's vibrations in the DFT code, 6 runs (97 atoms): 21 to 32 s each on one H100.", "r²SCAN+rVV10 single point of a clean slab, with the search for lower states, in the DFT code (96 atoms): 2,962 s on 16 vCPUs (AMD EPYC).", "r²SCAN+rVV10 states of a free atom in the DFT code (1 atoms): 224 s on 8 vCPUs (AMD EPYC).", "r²SCAN+rVV10 points that settle a minimum, and its search for lower states, in the DFT code, 3 runs (97 atoms): 54 to 64 s each on one H100.", "r²SCAN+rVV10 points that settle a saddle, and its search for lower states, in the DFT code, 5 runs (97 atoms): 60 to 193 s each on one H100.", "RPBE relaxation of a bulk metal in the DFT code (1 atoms): 8 s on 8 vCPUs (AMD EPYC).", "RPBE relaxation of a clean slab, 2 runs (96 atoms): 187 to 917 s each on 16 vCPUs (AMD EPYC).", "RPBE single point of a clean slab, with the search for lower states, in the DFT code (96 atoms): 1,098 s on 16 vCPUs (AMD EPYC).", "RPBE states of a free atom in the DFT code (1 atoms): 86 s on 8 vCPUs (AMD EPYC).", "RPBE points that settle a minimum, and its search for lower states, in the DFT code, 3 runs (97 atoms): 35 to 51 s each on one H100.", "RPBE points that settle a saddle, and its search for lower states, in the DFT code, 5 runs (97 atoms): 40 to 75 s each on one H100."]}